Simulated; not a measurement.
{"formula": "Zr2IrPt", "space_group": "Amm2", "property": "electric field gradients and quadrupole couplings", "method": {"name": "r²SCAN", "program": "dft", "known_error": "These runs use's own PAW data, which differ from the ground state's."}, "notes": ["The gradients are for atoms at rest. Vzz is the tensor's principal value of largest size. A coupling is the size of eQVzz/h, for the isotope's tabulated quadrupole moment Q (Stone, IAEA, INDC(NDS)-0833, 2021). A site's number counts its element's sites in the structure's order.", "Spin–orbit coupling is left out, which can move the gradients at and beside Ir and Pt. In our tests it moved some heavy elements' by next to nothing, and Bi's in Bi₂Se₃ by over half.", "We haven't compared a gradient at Pt with measurement, so the known error doesn't cover it."], "caution": "Some of these results are doubtful; see the notes after them.", "values": {"sites": {"Zr1": {"Vzz_1e21_V_per_m2": -2.93, "asymmetry": 0.97, "isotope": "91Zr", "quadrupole_coupling_size_MHz": 12.5, "highest_NQR_line_MHz": 3.31}, "Zr2": {"Vzz_1e21_V_per_m2": -1.68, "asymmetry": 0.18, "isotope": "91Zr", "quadrupole_coupling_size_MHz": 7.14, "highest_NQR_line_MHz": 2.13}, "Ir": {"Vzz_1e21_V_per_m2": 21.9, "asymmetry": 0.33, "Vzz_axis": "along b", "isotope": "191Ir", "quadrupole_coupling_size_MHz": 433, "highest_NQR_line_MHz": 220}, "Pt": {"Vzz_1e21_V_per_m2": 26.8, "asymmetry": 0.06}}}, "structure": {"cell": {"a": 4.315, "b": 3.372, "c": 10.308}, "sites": [["Zr", "2a", 0, 0, 0], ["Zr", "2b", 0.5, 0, 0.2847], ["Ir", "2a", 0, 0, 0.7381], ["Pt", "2b", 0.5, 0, 0.5532]], "relaxed_in": "r²SCAN", "starting_structure": "a calculated one from the Alexandria database"}, "ground_state": {"method": "r²SCAN", "program": "dft", "energy_above_hull_meV_per_atom": 11, "magnetic_order": "none"}, "notes_on_the_results": {"notes": ["By Löwdin's projections in the DFT code, Ir's d orbitals hold 8.06 electrons, and dxy + dx²−y² − (dxz + dyz)/2 − dz² is −0.03, with z along the axis of Vzz. These counts move charge from anions to cations, so they compare only between sites with like neighbours, and to about 0.03 electron. A positive imbalance makes Vzz more positive, but uneven p orbitals, which aren't counted, often outweigh it.", "The gradient at Pt is what is left of large parts that cancel.", "The gradient at Ir is less sure than the known error says.", "At Zr1, Zr2 and Pt, a coarser mesh of k-points may change the gradient by up to a quarter, or by 0.04 × 10²¹ V/m² where it is small.", "Where the asymmetry is near 1, Vzz's sign and axis say little."]}, "run_times": {"this_property": ["r²SCAN single point with electric field gradients (4 atoms, 13,068 k-points): 37 s on 16 vCPUs (Intel Xeon).", "r²SCAN single point with electric field gradients on a coarser k-mesh as a check (4 atoms, 4,992 k-points): 2.7 min on 4 vCPUs (Intel Xeon).", "r²SCAN single point (4 atoms, 3,000 k-points): 1.8 min on 4 vCPUs (Intel Xeon).", "Together these used 28 vCPU-minutes."]}}